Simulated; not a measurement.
{"formula": "ScGe2", "space_group": "I4_1/amd", "property": "plasma frequency and Fermi velocity", "method": {"name": "r²SCAN", "program": "The DFT code and BoltzTraP2 26.3.1", "known_error": "In our tests on 28 metals, its plasma frequencies missed the measured ones by 13% in the median and were mostly too high, most of all in the magnets Fe and FeSn, at 1.7 and 2.6 times the measured."}, "notes": ["BoltzTraP2 interpolated the bands from 572 irreducible k-points. The sums over the Fermi surface are at 300 K, without spin–orbit coupling. The plasma frequency is Drude's, unscreened. All electrons are taken to have one mean free path λ, which isn't calculated. Correlations that make electrons heavier are left out."], "values": {"plasma_frequency_eV": 5.02, "rms_fermi_velocity_1e5_m_per_s": 6.72, "resistivity_times_mean_free_path_1e-16_ohm_m2": 14.1, "lowest_plasma_frequency_eV": 2.96, "highest_plasma_frequency_eV": 5.78, "resistivity_times_mean_free_path_along_best_axis_1e-16_ohm_m2": 10.9, "resistivity_times_mean_free_path_along_worst_axis_1e-16_ohm_m2": 33.9}, "structure": {"origin_choice": 2, "cell": {"a": 3.821, "c": 30.24}, "sites": [["Sc", "8e", 0, 0.25, 0.0516], ["Ge", "4a", 0, 0.75, 0.125], ["Ge", "4b", 0, 0.25, 0.375], ["Ge", "8e", 0, 0.25, 0.2223]], "relaxed_in": "r²SCAN", "starting_structure": "a calculated one from the Alexandria database"}, "ground_state": {"method": "r²SCAN", "program": "dft", "energy_above_hull_meV_per_atom": 24, "magnetic_order": "none"}, "notes_on_the_results": {"notes": ["The plasma frequency is 5.78 eV in the ab plane and 2.96 along c, with a root mean square of 5.02. On their own k-mesh, these sums have 0.39 states per eV and atom at the Fermi level.", "The resistivity times λ is 10.9 × 10⁻¹⁶ Ω m² in the ab plane and 33.9 along c, with a harmonic mean of 14.1."]}, "run_times": {"this_property": ["r²SCAN single point with band energies (12 atoms, 200 k-points, bands at 45 k-points): 20 s on 4 vCPUs (AMD EPYC).", "r²SCAN single point with band energies, 6 runs (12 atoms, 200 k-points): from 13 s (bands at 119 k-points) to 23 s (bands at 320 k-points) on 16 vCPUs (AMD EPYC), summing to 1.8 min.", "BoltzTraP2, band interpolation and Boltzmann transport, 4 runs (12 atoms, 7 bands): from 6 s (45 irreducible k-points) to 11 s (572 irreducible k-points) on 4 vCPUs (Intel Xeon), summing to 32 s.", "Together these used 33 vCPU-minutes."]}}